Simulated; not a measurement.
{"formula": "Tb2CoGa8", "space_group": "P4/mmm", "property": "Bader charges", "method": {"name": "r²SCAN, with Bader's analysis of the density", "program": "our DFT code", "known_error": "In our tests on ten compounds of lanthanides with 4f in the core, our DFT code's charge on the lanthanide was 0.03 to 0.08 e higher than VASP's, and no other element's differed by more."}, "notes": ["Sites are numbered by element in the order of the structure's list, and are given only where an element's atoms differ by 0.05 e or more.", "A Bader charge is not an oxidation state: in a salt it's usually smaller, and in an alloy it also counts how the atoms share the space.", "Our own script averages the atoms' charges, and gives any maximum of the density on a bond between two like atoms of a non-metal or metalloid to those atoms.", "Electrons between the atoms, as in an electride, count as an atom's unless the density has a maximum there.", "The remaining notes are on the crystal's structure and ground state.", "Tb is calculated as trivalent, with its 4f electrons held in the core, so their moment and levels are left out. Its PAW file is pslibrary's, regenerated with an added f projector that was set by agreement with VASP.", "r²SCAN puts the magnetic metals Cr, Fe and Co too low in energy beside many of their compounds, so one that has been made can seem unstable, most of all where that element is among its competing phases."], "structure": {"cell": {"a": 4.206, "c": 11.027}, "sites": [["Tb", "2g", 0, 0, 0.3055], ["Co", "1a", 0, 0, 0], ["Ga", "2e", 0, 0.5, 0.5], ["Ga", "2h", 0.5, 0.5, 0.3024], ["Ga", "4i", 0, 0.5, 0.1151]], "relaxed_in": "r²SCAN", "starting_structure": "a calculated one from the Materials Project"}, "values": {"mean_charges_e": {"Tb": 1.33, "Co": -0.56, "Ga": -0.26}, "charges_of_unlike_sites_e": {"Ga1": -0.43, "Ga2": -0.48, "Ga3": -0.07}, "mean_basin_volumes_Å3": {"Tb": 16.4, "Co": 14.0, "Ga": 18.5}}, "ground_state": {"method": "r²SCAN", "program": "our DFT code", "energy_above_hull_meV_per_atom": 18, "magnetic_order_without_4f_moments": "none"}, "run_times": {"this_property": ["Our DFT code, r²SCAN single point with Bader charges (11 atoms, 432 k-points): 56 s on 4 vCPUs (AMD EPYC)."]}}